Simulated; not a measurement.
{"formula": "NiRh2Pt", "space_group": "I-4m2", "property": "Bader charges", "method": {"name": "r²SCAN, with Bader's analysis of the density", "program": "our DFT code", "known_error": "In our tests on over 100 crystals, our DFT code's and VASP's mean charges of an element differed by 0.01 e in the median, and by about 0.3 e at most, in perchlorates, where our DFT code's match a calculation with all the electrons."}, "notes": ["A Bader charge is not an oxidation state: in a salt it's usually smaller, and in an alloy it also counts how the atoms share the space.", "Our own script averages the atoms' charges, and gives any maximum of the density on a bond between two like atoms of a non-metal or metalloid to those atoms.", "Electrons between the atoms, as in an electride, count as an atom's unless the density has a maximum there.", "The values leave out spin–orbit coupling.", "The remaining notes are on the crystal's structure and ground state.", "r²SCAN can give a metal moments that are too large, or that the real one lacks, and can choose the wrong order."], "values": {"mean_charges_e": {"Ni": 0.35, "Rh": 0.03, "Pt": -0.41}, "mean_basin_volumes_Å3": {"Ni": 10.1, "Rh": 13.8, "Pt": 16.1}}, "structure": {"cell": {"a": 3.779, "c": 7.54}, "sites": [["Ni", "2a", 0, 0, 0], ["Rh", "2b", 0, 0, 0.5], ["Rh", "2c", 0, 0.5, 0.25], ["Pt", "2d", 0, 0.5, 0.75]], "relaxed_in": "r²SCAN", "starting_structure": "a calculated one from the Alexandria database"}, "ground_state": {"method": "r²SCAN", "program": "our DFT code", "energy_above_hull_meV_per_atom": 28, "magnetic_order": "ferromagnetic"}, "run_times": {"this_property": ["Our DFT code, r²SCAN single point with Bader charges (4 atoms, 3,888 k-points, spin-polarised): 2.2 min on 4 vCPUs (AMD EPYC)."]}}